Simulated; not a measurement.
{"formula": "Cs2TeI6", "space_group": "Fm-3m", "property": "relaxed structure and ground state", "method": {"name": "MS2", "program": "VASP 6.6.1", "in_general": "The crystal is relaxed with density functional theory in VASP, a plane-wave PAW code, using MS2, a meta-GGA functional, with spin. DFT starts from a learned potential's guess (PET-MAD or PET-OMat) where that lies near the starting structure, and from the starting structure too where the guess goes far. A few collinear magnetic orders are tried wherever a moment survives, and the relaxation keeps the starting symmetry unless such an order lowers it. All this is at 0 K, for perfectly ordered crystals, without zero-point energy, spin–orbit coupling, a Hubbard U or long-range dispersion forces. VASP gives the energies, forces and stresses, and our own optimiser moves the atoms and the cell, with the stress corrected for the finite cutoff. In our tests, runs on one structure settled in states up to 0.17 eV per atom apart, and volumes were up to 8% too small.", "caveats": ["Spin–orbit coupling, which is left out, may narrow this gap. In our tests on 207 iodides, pooled over methods from PBE and r²SCAN to hybrids and G₀W₀, it took 0.2 eV off the gap in the median, and up to 0.5."]}, "values": {"volume_Å3_per_atom": 46.51, "density_g_per_cm3": 4.58, "formation_energy_eV_per_atom": -0.877, "band_gap_eV": 1.55, "least_direct_gap_eV": 1.83, "magnetic_order": "none"}, "structure": {"cell": {"a": 11.874}, "sites": [["Cs", "8c", 0.25, 0.25, 0.25], ["Te", "4a", 0, 0, 0], ["I", "24e", 0.2475, 0, 0]], "relaxed_in": "MS2", "starting_structure": "a calculated one from the Materials Project", "before_relaxation": {"space_group": "Fm-3m", "cell": {"a": 11.865}, "sites": [["Cs", "8c", 0.25, 0.25, 0.25], ["Te", "4a", 0, 0, 0], ["I", "24e", 0.2493, 0, 0]]}}, "measured": ["Measured at an unlisted temperature: a = 11.700 Å (Manojlovic, Bulletin of the Institute of Nuclear Sciences Boris Kidrich 6, 149, 1956; COD 1534979). The relaxed volume is 4.5% larger. Only the cell is compared, since that entry's coordinates are uncertain."], "notes_on_the_results": {"notes": ["Relaxed Cs₂TeI₆: space group Fm-3m, 9 atoms in the primitive cell, 46.51 Å³ per atom, 4.58 g/cm³", "Neighbours: Cs has 12 I at 4.20 Å [CsI₁₂ cuboctahedron]. Te has 6 I at 2.94 Å [TeI₆ octahedron]. I has 1 Te at 2.94 Å and 4 Cs at 4.20 Å.", "Formation energy: −0.877 eV per atom, from bcc Cs (space group Im-3m), trigonal Te (space group P3_121) and solid I₂ (space group Cmce).", "Magnetism: no moments survive from a start with parallel spins.", "Band gap (MS2): 1.55 eV, indirect, from W to L. The least direct gap is 1.83 eV, at L. Spin–orbit coupling, which is left out, may narrow this gap. In our tests on 207 iodides, pooled over methods from PBE and r²SCAN to hybrids and G₀W₀, it took 0.2 eV off the gap in the median, and up to 0.5."]}, "run_times": {"this_calculation": ["VASP, MS2 single point (9 atoms, 16 k-points, spin-polarised, light settings): 81 s on 4 vCPUs (Intel Xeon).", "The learned potential PET-OMat, finite-difference Hessian to precondition DFT's relaxation, 2 runs (9 atoms): 8 to 10 s each on 4 vCPUs (Intel Xeon).", "VASP, MS2 relaxation, 2 runs (9 atoms, 3 steps): 2.4 min (16 k-points) and 3.5 min (4×4×4 k-mesh) on 4 vCPUs (Intel Xeon).", "VASP, MS2 single point with band energies (9 atoms, 3×3×3 k-mesh, bands at 58 k-points): 7.2 min on 4 vCPUs (Intel Xeon).", "Together these used 59 vCPU-minutes."]}}